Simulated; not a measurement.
{"formula": "CaLaMnRuO6", "space_group": "Pc", "property": "orbital make-up of the electronic states", "method": {"name": "r²SCAN+U (U = 1.7 eV on Mn), with Löwdin's projections of the states", "program": "our DFT code", "known_error": "In our tests on eleven compounds of Cr to Ni, VASP's U, which acts on other orbitals than our DFT code's, gave the d states 1 to 9 points more of the valence edge, in one made the lowest empty state another band's, and moved the d states' centre up by up to 0.4 eV and the anion's p down by up to 0.6 in the five where those were compared, while another choice of orbitals often changes a share by 10 to 60% of itself."}, "notes": ["Our DFT code projects the states on free atoms' orbitals, made orthogonal by Löwdin's method, and our own script averages over energy, so counts and shares are approximate.", "A shell's centre is the mean energy of the middle 80% of its filled states, over all its element's atoms, and its marks are the means around their 10% and 90% points. Its count includes its share of the bonds, so a formally empty shell has one too.", "What a shell has below the lowest energy that is counted, as in the 2s bands of N, O and F, is left out, so its count can be short.", "Energies are from the valence-band top, and states are counted down to −12 eV. A shell may have gaps between its marks, so its centre is a mean and needn't be a level. Weight in a distant band can pull a mark far out, and the centre too.", "The U lowers the filled states of the shell that it acts on and raises the empty ones, so these figures depend on its size.", "The shares of the highest filled and the lowest empty state are means over any states that are degenerate with them. Those within 0.3 eV can differ, since a flatter band nearby can outweigh that state.", "The rest of the states lies in shells that aren't named, such as most elements' outer s, or in no orbital, as between the atoms. Most metals' empty p shells aren't projected on, so their neighbours' counts and shares take in part of that weight.", "The empty d shell of Ca is projected on for the shares, and not for the counts.", "The d shells of Ca and La are wide enough to take in part of the neighbours' states, so their weight in the filled states can be too high.", "The f shell of La is empty in the free atom, so its count is mixed in from other states, and its weight in the filled states depends much on the projection.", "The remaining notes are on the crystal's structure and ground state.", "r²SCAN+U can choose the wrong magnetic order, or give one to a crystal that really has none."], "caution": "The crystal's structure or ground state is in some doubt; see the notes after the results.", "structure": {"cell": {"a": 5.502, "b": 5.668, "c": 9.562, "beta": 125}, "sites": [["Ca", "2a", 0, 0.1932, 0], ["La", "2a", 0.477, 0.2959, 0.5013], ["Mn", "2a", 0.7345, 0.2491, 0.2492], ["Ru", "2a", 0.2372, 0.2495, 0.7518], ["O", "2a", 0.0889, 0.0342, 0.299], ["O", "2a", 0.3734, 0.4626, 0.1991], ["O", "2a", 0.4757, 0.0501, 0.7056], ["O", "2a", 0.5746, 0.277, 0.9913], ["O", "2a", 0.9092, 0.2181, 0.509], ["O", "2a", 0.994, 0.4416, 0.7982]], "relaxed_in": "r²SCAN+U (U = 1.7 eV on Mn)", "starting_structure": "a calculated one from the Materials Project"}, "values": {"filled_shells": {"La 5d": {"electrons_per_atom": 1.2, "centre_eV": -4.4, "lower_mark_eV": -6.5, "upper_mark_eV": -2.2}, "La 4f": {"electrons_per_atom": 0.2, "centre_eV": -3.3, "lower_mark_eV": -5.6, "upper_mark_eV": -1.6}, "Mn 3d": {"electrons_per_atom": 5.1, "centre_eV": -3.2, "lower_mark_eV": -5.7, "upper_mark_eV": -0.7}, "Ru 4d": {"electrons_per_atom": 5.6, "centre_eV": -4.81, "lower_mark_eV": -6.8, "upper_mark_eV": -1.2}, "O 2p": {"electrons_per_atom": 5.0, "centre_eV": -3.88, "lower_mark_eV": -6.3, "upper_mark_eV": -1.8}}, "shares_within_0.3_eV_of_the_valence_band_top_percent": {"Mn 3d": 46, "O 2p": 43, "Ru 4d": 4, "La 5d": 1, "the rest": 4}, "shares_within_0.3_eV_of_the_conduction_band_bottom_percent": {"Ru 4d": 60, "O 2p": 28, "Mn 3d": 3, "La 5d": 2, "Ca 3d": 1, "La 4f": 1, "the rest": 4}, "shares_of_the_highest_filled_state_percent": {"O 2p": 46, "Mn 3d": 45, "Ru 4d": 4, "La 5d": 1, "the rest": 4}, "shares_of_the_lowest_empty_state_percent": {"Ru 4d": 64, "O 2p": 26, "La 5d": 3, "Ca 3d": 2, "Mn 3d": 1, "La 4f": 1, "the rest": 3}, "other_spins_edge_below_the_valence_band_top_eV": 0.87, "other_spins_edge_above_the_conduction_band_bottom_eV": 2.04, "top_and_bottom_have_opposite_spins": false}, "ground_state": {"method": "r²SCAN+U", "program": "our DFT code", "energy_above_hull_meV_per_atom": 4, "magnetic_order": "ferrimagnetic"}, "notes_on_the_results": {"notes": ["The remaining notes are on the crystal's structure and ground state.", "The electrons with a U may settle in several states, and this is the lowest that a search found in this cell.", "The crystal has moments on Ru, which has no U, and in our tests on such compounds so narrow a gap in r²SCAN+U was typically a seventh of HSE06's.", "The ground state leaves out spin–orbit coupling, which is strong on Ru, and can change or remove the moments, and with them the order and any gap."]}, "run_times": {"this_property": ["Our DFT code, r²SCAN+U single point with density of states, 2 runs (20 atoms, 120 k-points, 700-point k-mesh for the density of states, spin-polarised): 3.6 to 3.7 min each on 16 vCPUs (AMD EPYC).", "Of these, the runs added for the analysis of the shells (methods run: r²SCAN+U) used 59 vCPU-minutes.", "Of these, the runs added for the analysis of the band edges (methods run: r²SCAN+U) used 58 vCPU-minutes.", "A calculation may also rest on runs that weren't added for it."]}}